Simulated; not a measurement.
{"material": "amorphous Zr₀.₇Zn₀.₃O₁.₇ on 4H-SiC", "family": "amorphous insulators on GaN and silicon carbide", "design": {"channel": "4H-SiC", "host": "Zr", "guest": "Zn", "share": 0.3, "nitrogen": 0}, "what": "one periodic stack of partly crystallised Zr₀.₇Zn₀.₃O₁.₇ and 4H-SiC(0001), with two interfaces", "formula": "Zn11Zr26C120H24O75Si120", "method": "Quenched from the melt with the learned potential PET-MAD, and partly relaxed in r²SCAN with the channel's inner planes held. The barriers use this stack's line-up, HSE06 edges for the channel, and dielectric-dependent PBE0 edges for the vibrating glass. The channel is two mirrored halves, whose backs are capped with hydrogen and face each other across a gap.", "check_against_measurements": {"summary": "Barriers for holes were compared with 18 photoemission values from three groups, mostly of simple oxides on GaN. A change of insulator within one group's values was 0.63 eV off, against 1.03 eV for predicting no change, but among the metal oxides alone it was hardly better than predicting no change. Barriers for electrons failed the same check (1.6 eV off, no better than no change), and oxynitrides, the interface's own dipole and the other properties are unchecked.", "properties": {"barrier for holes": {"bar": "missed, with an error in a change of 0.63 eV, where 0.5 was allowed and predicting no change gives 1.03", "least_change_taken_as_resolved": "0.65 eV"}}, "failed": {"barrier for electrons": "an error in a change of 1.63 eV, against a bar of 0.50 and 1.60 for predicting no change"}}, "known_limit": "Against 12 measured cases on GaN and SiC, ten of this method's conduction edges were within about 0.8 eV, as often high as low. MgO's was about 3 eV too low, and that of an oxide of Al and Ti 1.5 eV too high. So a change in the barrier for electrons between insulators was no better than predicting none.", "caveats": ["By our own rule, a cell is partly crystallised if its cations' strongest Bragg peak is over half a perfect crystal's. Glassy ones have 0.15 to 0.4 of it, and some lie between.", "The hybrid's gaps of these glasses can miss those of real films by about 2 eV either way. Silica's is 9.9 eV against a measured 8.9 (Afanas'ev and Stesmans, 2000), and MgO's barriers on GaN are 2.3 eV for holes and 0.1 for electrons, against a measured 1.2 and 2.8 (Supardan and colleagues, 2019)."], "quench_ps": 14.1, "partly_crystallised": true, "strongest_bragg_peak_of_the_cations": 0.509, "barriers_ev": {"electrons": 0.49, "holes": 1.86}, "r2scan_gap_at_one_k_point_ev": 1.764, "largest_force_left_ev_angstrom": 0.431, "structure_from_learned_potential": {"lattice_angstrom": [[9.228, 5.328, 0.0], [-9.228, 5.328, 0.0], [0.0, 0.0, 43.927]], "sites_fractional": [["Si", 0.0038, 0.5053, 0.6243], ["Si", 0.1667, 0.8359, 0.6237], ["Si", 0.999, 0.0021, 0.6255], ["Si", 0.1661, 0.3358, 0.6237], ["Si", 0.3325, 0.6645, 0.6231], ["Si", 0.3306, 0.1641, 0.6252], ["Si", 0.4982, 0.4999, 0.625], ["Si", 0.6671, 0.8333, 0.6246], ["Si", 0.4992, 0.9991, 0.6245], ["Si", 0.6669, 0.3312, 0.6251], ["Si", 0.8313, 0.6658, 0.6259], ["Si", 0.8313, 0.1674, 0.6232], ["C", 0.1678, 0.6694, 0.6093], ["C", 0.3334, 0.0002, 0.6096], ["C", 0.1653, 0.1675, 0.6104], ["C", 0.3331, 0.4992, 0.6091], ["C", 0.4998, 0.8326, 0.6102], ["C", 0.5, 0.3327, 0.6114], ["C", 0.666, 0.6654, 0.6104], ["C", 0.8334, 0.001, 0.6099], ["C", 0.6647, 0.1663, 0.6095], ["C", 0.8332, 0.5002, 0.6109], ["C", 0.9977, 0.8338, 0.6109], ["C", 0.9995, 0.336, 0.6099], ["Si", 0.1668, 0.6672, 0.5665], ["Si", 0.3334, 0.0001, 0.5668], ["Si", 0.1662, 0.1666, 0.5671], ["Si", 0.3334, 0.4997, 0.5664], ["Si", 0.5, 0.8333, 0.5669], ["Si", 0.5, 0.3331, 0.5674], ["Si", 0.6666, 0.6663, 0.5671], ["Si", 0.8336, 0.0, 0.5669], ["Si", 0.666, 0.1667, 0.5666], ["Si", 0.8331, 0.5, 0.5672], ["Si", 0.9992, 0.8334, 0.5672], ["Si", 0.9999, 0.334, 0.5667], ["C", 0.1667, 0.5, 0.5523], ["C", 0.3333, 0.8333, 0.5523], ["C", 0.1667, 1.0, 0.5523], ["C", 0.3333, 0.3333, 0.5523], ["C", 0.5, 0.6667, 0.5523], ["C", 0.5, 0.1667, 0.5523], ["C", 0.6667, 0.5, 0.5523], ["C", 0.8333, 0.8333, 0.5523], ["C", 0.6667, 1.0, 0.5523], ["C", 0.8333, 0.3333, 0.5523], ["C", 0.0, 0.6667, 0.5523], ["C", 0.0, 0.1667, 0.5523], ["Si", 0.1667, 0.5, 0.5092], ["Si", 0.3333, 0.8333, 0.5092], ["Si", 0.1667, 1.0, 0.5092], ["Si", 0.3333, 0.3333, 0.5092], ["Si", 0.5, 0.6667, 0.5092], ["Si", 0.5, 0.1667, 0.5092], ["Si", 0.6667, 0.5, 0.5092], ["Si", 0.8333, 0.8333, 0.5092], ["Si", 0.6667, 1.0, 0.5092], ["Si", 0.8333, 0.3333, 0.5092], ["Si", 0.0, 0.6667, 0.5092], ["Si", 0.0, 0.1667, 0.5092], ["C", 0.1667, 0.6667, 0.4949], ["C", 0.3333, 0.0, 0.4949], ["C", 0.1667, 0.1667, 0.4949], ["C", 0.3333, 0.5, 0.4949], ["C", 0.5, 0.8333, 0.4949], ["C", 0.5, 0.3333, 0.4949], ["C", 0.6667, 0.6667, 0.4949], ["C", 0.8333, 0.0, 0.4949], ["C", 0.6667, 0.1667, 0.4949], ["C", 0.8333, 0.5, 0.4949], ["C", 0.0, 0.8333, 0.4949], ["C", 0.0, 0.3333, 0.4949], ["Si", 0.1667, 0.6667, 0.4519], ["Si", 0.3333, 0.0, 0.4519], ["Si", 0.1667, 0.1667, 0.4519], ["Si", 0.3333, 0.5, 0.4519], ["Si", 0.5, 0.8333, 0.4519], ["Si", 0.5, 0.3333, 0.4519], ["Si", 0.6667, 0.6667, 0.4519], ["Si", 0.8333, 0.0, 0.4519], ["Si", 0.6667, 0.1667, 0.4519], ["Si", 0.8333, 0.5, 0.4519], ["Si", 0.0, 0.8333, 0.4519], ["Si", 0.0, 0.3333, 0.4519], ["C", 1.0, 0.5, 0.4377], ["C", 0.1667, 0.8333, 0.4377], ["C", 0.0, 0.0, 0.4377], ["C", 0.1667, 0.3333, 0.4377], ["C", 0.3333, 0.6667, 0.4377], ["C", 0.3333, 0.1667, 0.4377], ["C", 0.5, 0.5, 0.4377], ["C", 0.6667, 0.8333, 0.4377], ["C", 0.5, 1.0, 0.4377], ["C", 0.6667, 0.3333, 0.4377], ["C", 0.8333, 0.6667, 0.4377], ["C", 0.8333, 0.1667, 0.4377], ["Si", 1.0, 0.5, 0.3946], ["Si", 0.1667, 0.8333, 0.3946], ["Si", 0.0, 0.0, 0.3946], ["Si", 0.1667, 0.3333, 0.3946], ["Si", 0.3333, 0.6667, 0.3946], ["Si", 0.3333, 0.1667, 0.3946], ["Si", 0.5, 0.5, 0.3946], ["Si", 0.6667, 0.8333, 0.3946], ["Si", 0.5, 1.0, 0.3946], ["Si", 0.6667, 0.3333, 0.3946], ["Si", 0.8333, 0.6667, 0.3946], ["Si", 0.8333, 0.1667, 0.3946], ["C", 0.1667, 0.6667, 0.3802], ["C", 0.3333, 0.0, 0.3802], ["C", 0.1667, 0.1667, 0.3802], ["C", 0.3333, 0.5, 0.3802], ["C", 0.5, 0.8333, 0.3802], ["C", 0.5, 0.3333, 0.3802], ["C", 0.6667, 0.6667, 0.3802], ["C", 0.8333, 0.0, 0.3802], ["C", 0.6667, 0.1667, 0.3802], ["C", 0.8333, 0.5, 0.3802], ["C", 0.0, 0.8333, 0.3802], ["C", 0.0, 0.3333, 0.3802], ["H", 0.1667, 0.6667, 0.3559], ["H", 0.3333, 0.0, 0.3559], ["H", 0.1667, 0.1667, 0.3559], ["H", 0.3333, 0.5, 0.3559], ["H", 0.5, 0.8333, 0.3559], ["H", 0.5, 0.3333, 0.3559], ["H", 0.6667, 0.6667, 0.3559], ["H", 0.8333, 0.0, 0.3559], ["H", 0.6667, 0.1667, 0.3559], ["H", 0.8333, 0.5, 0.3559], ["H", 0.0, 0.8333, 0.3559], ["H", 0.0, 0.3333, 0.3559], ["Si", 0.0001, 0.506, 0.9987], ["Si", 0.1656, 0.8368, 0.0013], ["Si", 0.0018, 0.0023, 0.0009], ["Si", 0.1695, 0.3402, 0.9994], ["Si", 0.3339, 0.6762, 0.997], ["Si", 0.3334, 0.1698, 0.0087], ["Si", 0.4978, 0.5067, 0.9984], ["Si", 0.6715, 0.8381, 0.9981], ["Si", 0.5054, 0.0087, 0.9971], ["Si", 0.6671, 0.3365, 0.0002], ["Si", 0.8335, 0.6681, 0.9998], ["Si", 0.8357, 0.1732, 0.999], ["C", 0.1678, 0.6706, 0.0138], ["C", 0.3369, 0.0037, 0.0142], ["C", 0.1671, 0.1711, 0.0148], ["C", 0.3337, 0.5076, 0.0132], ["C", 0.5033, 0.8398, 0.012], ["C", 0.4999, 0.339, 0.0137], ["C", 0.6666, 0.6693, 0.0134], ["C", 0.8351, 0.0045, 0.0137], ["C", 0.6679, 0.1707, 0.0139], ["C", 0.8329, 0.5022, 0.0144], ["C", 0.999, 0.8351, 0.0151], ["C", 0.0023, 0.3386, 0.0134], ["Si", 0.1668, 0.6665, 0.0569], ["Si", 0.3345, 0.9998, 0.0581], ["Si", 0.1659, 0.1675, 0.0584], ["Si", 0.3334, 0.5025, 0.0566], ["Si", 0.5009, 0.8345, 0.0561], ["Si", 0.5008, 0.3354, 0.058], ["Si", 0.6664, 0.6674, 0.0567], ["Si", 0.8328, 0.0003, 0.0569], ["Si", 0.6673, 0.1669, 0.0569], ["Si", 0.8337, 0.5004, 0.0572], ["Si", 0.9989, 0.8327, 0.0576], ["Si", 0.0003, 0.3347, 0.0567], ["C", 0.1667, 0.5, 0.0715], ["C", 0.3333, 0.8333, 0.0715], ["C", 0.1667, 1.0, 0.0715], ["C", 0.3333, 0.3333, 0.0715], ["C", 0.5, 0.6667, 0.0715], ["C", 0.5, 0.1667, 0.0715], ["C", 0.6667, 0.5, 0.0715], ["C", 0.8333, 0.8333, 0.0715], ["C", 0.6667, 1.0, 0.0715], ["C", 0.8333, 0.3333, 0.0715], ["C", 0.0, 0.6667, 0.0715], ["C", 0.0, 0.1667, 0.0715], ["Si", 0.1667, 0.5, 0.1146], ["Si", 0.3333, 0.8333, 0.1146], ["Si", 0.1667, 1.0, 0.1146], ["Si", 0.3333, 0.3333, 0.1146], ["Si", 0.5, 0.6667, 0.1146], ["Si", 0.5, 0.1667, 0.1146], ["Si", 0.6667, 0.5, 0.1146], ["Si", 0.8333, 0.8333, 0.1146], ["Si", 0.6667, 1.0, 0.1146], ["Si", 0.8333, 0.3333, 0.1146], ["Si", 0.0, 0.6667, 0.1146], ["Si", 0.0, 0.1667, 0.1146], ["C", 0.1667, 0.6667, 0.129], ["C", 0.3333, 0.0, 0.129], ["C", 0.1667, 0.1667, 0.129], ["C", 0.3333, 0.5, 0.129], ["C", 0.5, 0.8333, 0.129], ["C", 0.5, 0.3333, 0.129], ["C", 0.6667, 0.6667, 0.129], ["C", 0.8333, 0.0, 0.129], ["C", 0.6667, 0.1667, 0.129], ["C", 0.8333, 0.5, 0.129], ["C", 0.0, 0.8333, 0.129], ["C", 0.0, 0.3333, 0.129], ["Si", 0.1667, 0.6667, 0.172], ["Si", 0.3333, 0.0, 0.172], ["Si", 0.1667, 0.1667, 0.172], ["Si", 0.3333, 0.5, 0.172], ["Si", 0.5, 0.8333, 0.172], ["Si", 0.5, 0.3333, 0.172], ["Si", 0.6667, 0.6667, 0.172], ["Si", 0.8333, 0.0, 0.172], ["Si", 0.6667, 0.1667, 0.172], ["Si", 0.8333, 0.5, 0.172], ["Si", 0.0, 0.8333, 0.172], ["Si", 0.0, 0.3333, 0.172], ["C", 1.0, 0.5, 0.1862], ["C", 0.1667, 0.8333, 0.1862], ["C", 0.0, 0.0, 0.1862], ["C", 0.1667, 0.3333, 0.1862], ["C", 0.3333, 0.6667, 0.1862], ["C", 0.3333, 0.1667, 0.1862], ["C", 0.5, 0.5, 0.1862], ["C", 0.6667, 0.8333, 0.1862], ["C", 0.5, 1.0, 0.1862], ["C", 0.6667, 0.3333, 0.1862], ["C", 0.8333, 0.6667, 0.1862], ["C", 0.8333, 0.1667, 0.1862], ["Si", 1.0, 0.5, 0.2293], ["Si", 0.1667, 0.8333, 0.2293], ["Si", 0.0, 0.0, 0.2293], ["Si", 0.1667, 0.3333, 0.2293], ["Si", 0.3333, 0.6667, 0.2293], ["Si", 0.3333, 0.1667, 0.2293], ["Si", 0.5, 0.5, 0.2293], ["Si", 0.6667, 0.8333, 0.2293], ["Si", 0.5, 1.0, 0.2293], ["Si", 0.6667, 0.3333, 0.2293], ["Si", 0.8333, 0.6667, 0.2293], ["Si", 0.8333, 0.1667, 0.2293], ["C", 0.1667, 0.6667, 0.2436], ["C", 0.3333, 0.0, 0.2436], ["C", 0.1667, 0.1667, 0.2436], ["C", 0.3333, 0.5, 0.2436], ["C", 0.5, 0.8333, 0.2436], ["C", 0.5, 0.3333, 0.2436], ["C", 0.6667, 0.6667, 0.2436], ["C", 0.8333, 0.0, 0.2436], ["C", 0.6667, 0.1667, 0.2436], ["C", 0.8333, 0.5, 0.2436], ["C", 0.0, 0.8333, 0.2436], ["C", 0.0, 0.3333, 0.2436], ["H", 0.1667, 0.6667, 0.268], ["H", 0.3333, 0.0, 0.268], ["H", 0.1667, 0.1667, 0.268], ["H", 0.3333, 0.5, 0.268], ["H", 0.5, 0.8333, 0.268], ["H", 0.5, 0.3333, 0.268], ["H", 0.6667, 0.6667, 0.268], ["H", 0.8333, 0.0, 0.268], ["H", 0.6667, 0.1667, 0.268], ["H", 0.8333, 0.5, 0.268], ["H", 0.0, 0.8333, 0.268], ["H", 0.0, 0.3333, 0.268], ["O", 0.1231, 0.382, 0.7233], ["Zr", 0.4504, 0.771, 0.8718], ["O", 0.8296, 0.1727, 0.6603], ["Zr", 0.623, 0.1339, 0.696], ["O", 0.0366, 0.5959, 0.7194], ["Zr", 0.1885, 0.0195, 0.6961], ["O", 0.8163, 0.7163, 0.8401], ["O", 0.1613, 0.1922, 0.7071], ["O", 0.9493, 0.4551, 0.8966], ["O", 0.6837, 0.4856, 0.7896], ["O", 0.0323, 0.6074, 0.7814], ["O", 0.3739, 0.3259, 0.7888], ["Zr", 0.8765, 0.5853, 0.8152], ["O", 0.8458, 0.0279, 0.7126], ["O", 0.3165, 0.1469, 0.6617], ["O", 0.7177, 0.4452, 0.8465], ["Zr", 0.2326, 0.2123, 0.8731], ["Zr", 0.8068, 0.8369, 0.6953], ["O", 0.6182, 0.945, 0.8932], ["O", 0.6556, 0.7253, 0.7275], ["O", 0.3374, 0.6932, 0.9594], ["O", 0.6183, 0.7798, 0.8466], ["O", 0.6859, 0.2421, 0.9104], ["O", 0.1695, 0.4221, 0.7817], ["O", 0.2336, 0.0798, 0.7459], ["Zr", 0.1181, 0.4673, 0.8712], ["O", 0.038, 0.7921, 0.9113], ["O", 0.5411, 0.1644, 0.7823], ["Zn", 0.6841, 0.0534, 0.9328], ["O", 0.4851, 0.618, 0.8978], ["O", 0.4824, 0.4995, 0.6623], ["O", 0.8728, 0.2725, 0.7798], ["O", 0.8415, 0.3059, 0.7132], ["O", 0.2474, 0.662, 0.8949], ["Zr", 0.3847, 0.0146, 0.7539], ["Zn", 0.6865, 0.1095, 0.7718], ["O", 0.6035, 0.1737, 0.8418], ["O", 0.175, 0.3302, 0.9625], ["O", 0.1689, 0.8387, 0.6614], ["Zr", 0.3548, 0.4874, 0.8111], ["O", 0.5699, 0.9909, 0.7327], ["Zn", 0.019, 0.8285, 0.8673], ["Zr", 0.896, 0.8478, 0.9334], ["O", 0.2354, 0.9395, 0.7931], ["O", 0.1687, 0.3458, 0.9001], ["O", 0.0168, 0.5274, 0.6621], ["O", 0.6835, 0.8365, 0.9603], ["Zr", 0.2099, 0.7107, 0.6913], ["O", 0.8267, 0.6572, 0.6639], ["Zr", 0.2253, 0.2706, 0.7517], ["Zr", 0.9809, 0.2277, 0.8143], ["Zr", 0.8393, 0.491, 0.6907], ["O", 0.489, 0.1709, 0.7172], ["O", 0.9922, 0.8547, 0.7141], ["Zr", 0.8162, 0.4547, 0.932], ["O", 0.9906, 0.5146, 0.9618], ["O", 0.6867, 0.9301, 0.778], ["O", 0.6774, 0.8323, 0.6613], ["Zn", 0.0802, 0.9725, 0.7829], ["O", 0.5084, 0.0239, 0.9599], ["O", 0.3878, 0.8766, 0.8419], ["O", 0.7693, 0.5415, 0.7271], ["O", 0.6572, 0.3402, 0.9634], ["Zn", 0.5069, 0.6852, 0.9397], ["O", 0.4112, 0.4376, 0.7306], ["O", 0.1698, 0.3232, 0.8401], ["O", 0.8378, 0.6711, 0.9623], ["O", 0.8383, 0.1825, 0.9619], ["O", 0.7102, 0.5202, 0.9062], ["Zr", 0.3365, 0.4839, 0.6922], ["O", 0.3206, 0.6493, 0.6604], ["Zr", 0.5205, 0.7844, 0.748], ["O", 0.3526, 0.1699, 0.8447], ["O", 0.4894, 0.509, 0.9614], ["Zn", 0.4839, 0.1643, 0.9268], ["Zn", 0.4183, 0.0466, 0.8622], ["O", 0.3528, 0.6635, 0.7162], ["Zr", 0.5338, 0.3013, 0.8153], ["O", 0.0691, 0.7264, 0.8389], ["Zn", 0.3368, 0.3898, 0.9317], ["Zr", 0.7749, 0.3008, 0.8667], ["Zr", 0.9814, 0.2096, 0.6931], ["Zn", 0.6035, 0.5191, 0.7499], ["O", 0.3584, 0.2394, 0.9113], ["O", 0.8945, 0.1986, 0.8632], ["O", 0.8986, 0.7812, 0.7837], ["Zr", 0.2238, 0.7952, 0.9259], ["O", 0.052, 0.0236, 0.8716], ["O", 0.8867, 0.0396, 0.9169], ["O", 0.9595, 0.4237, 0.8349], ["O", 0.9981, 0.0044, 0.6635], ["O", 0.6797, 0.329, 0.6634], ["O", 0.7828, 0.7916, 0.8947], ["Zn", 0.0142, 0.2158, 0.9363], ["Zr", 0.2368, 0.7677, 0.8098], ["O", 0.3621, 0.9698, 0.9038], ["O", 0.522, 0.6517, 0.7862], ["Zr", 0.7338, 0.8089, 0.805], ["O", 0.8615, 0.0073, 0.8254], ["O", 0.2864, 0.6054, 0.838], ["Zr", 0.6468, 0.595, 0.8719], ["O", 0.0617, 0.1415, 0.7831], ["O", 0.2711, 0.8895, 0.7155], ["O", 0.3672, 0.8114, 0.7721], ["O", 0.1766, 0.8527, 0.9651], ["Zn", 0.9449, 0.7079, 0.7456], ["O", 0.1625, 0.3468, 0.6613], ["Zr", 0.0144, 0.4401, 0.7533], ["O", 0.4754, 0.4589, 0.843], ["O", 0.0135, 0.0057, 0.9642], ["O", 0.5068, 0.0038, 0.6616], ["Zr", 0.8137, 0.9775, 0.8727]]}, "structure_after_r2scan": {"lattice_angstrom": [[9.228, 5.328, 0.0], [-9.228, 5.328, 0.0], [0.0, 0.0, 43.927]], "sites_fractional": [["Si", 0.0041, 0.5027, 0.624], ["Si", 0.1667, 0.8323, 0.624], ["Si", 0.9975, 0.9987, 0.6249], ["Si", 0.1687, 0.3331, 0.6241], ["Si", 0.3332, 0.6628, 0.6233], ["Si", 0.3294, 0.1607, 0.6264], ["Si", 0.5, 0.4985, 0.6244], ["Si", 0.6662, 0.8306, 0.6232], ["Si", 0.5021, 0.999, 0.6256], ["Si", 0.6672, 0.3285, 0.6251], ["Si", 0.831, 0.6628, 0.6253], ["Si", 0.8318, 0.1659, 0.6226], ["C", 0.1684, 0.6672, 0.6094], ["C", 0.3344, 0.9984, 0.6106], ["C", 0.1658, 0.1649, 0.6106], ["C", 0.3339, 0.4975, 0.6093], ["C", 0.4992, 0.8316, 0.6102], ["C", 0.4991, 0.3294, 0.6119], ["C", 0.6666, 0.6635, 0.6097], ["C", 0.833, 0.9992, 0.6094], ["C", 0.6652, 0.1645, 0.6094], ["C", 0.8335, 0.4977, 0.6106], ["C", 0.9984, 0.8315, 0.6108], ["C", 0.002, 0.3343, 0.6101], ["Si", 0.1669, 0.667, 0.5665], ["Si", 0.3338, 0.9999, 0.5673], ["Si", 0.1665, 0.1663, 0.5672], ["Si", 0.3334, 0.4994, 0.5665], ["Si", 0.4996, 0.8332, 0.5669], ["Si", 0.4996, 0.3322, 0.5676], ["Si", 0.6667, 0.6658, 0.5668], ["Si", 0.8335, 0.9998, 0.5666], ["Si", 0.6658, 0.1661, 0.5667], ["Si", 0.8331, 0.4996, 0.5671], ["Si", 0.9994, 0.833, 0.5672], ["Si", 0.0006, 0.3338, 0.5668], ["C", 0.1667, 0.5, 0.5523], ["C", 0.3333, 0.8333, 0.5523], ["C", 0.1667, 1.0, 0.5523], ["C", 0.3333, 0.3333, 0.5523], ["C", 0.5, 0.6667, 0.5523], ["C", 0.5, 0.1667, 0.5523], ["C", 0.6667, 0.5, 0.5523], ["C", 0.8333, 0.8333, 0.5523], ["C", 0.6667, 1.0, 0.5523], ["C", 0.8333, 0.3333, 0.5523], ["C", 0.0, 0.6667, 0.5523], ["C", 0.0, 0.1667, 0.5523], ["Si", 0.1667, 0.5, 0.5092], ["Si", 0.3333, 0.8333, 0.5092], ["Si", 0.1667, 1.0, 0.5092], ["Si", 0.3333, 0.3333, 0.5092], ["Si", 0.5, 0.6667, 0.5092], ["Si", 0.5, 0.1667, 0.5092], ["Si", 0.6667, 0.5, 0.5092], ["Si", 0.8333, 0.8333, 0.5092], ["Si", 0.6667, 1.0, 0.5092], ["Si", 0.8333, 0.3333, 0.5092], ["Si", 0.0, 0.6667, 0.5092], ["Si", 0.0, 0.1667, 0.5092], ["C", 0.1667, 0.6667, 0.4949], ["C", 0.3333, 0.0, 0.4949], ["C", 0.1667, 0.1667, 0.4949], ["C", 0.3333, 0.5, 0.4949], ["C", 0.5, 0.8333, 0.4949], ["C", 0.5, 0.3333, 0.4949], ["C", 0.6667, 0.6667, 0.4949], ["C", 0.8333, 0.0, 0.4949], ["C", 0.6667, 0.1667, 0.4949], ["C", 0.8333, 0.5, 0.4949], ["C", 0.0, 0.8333, 0.4949], ["C", 0.0, 0.3333, 0.4949], ["Si", 0.1667, 0.6667, 0.4519], ["Si", 0.3333, 0.0, 0.4519], ["Si", 0.1667, 0.1667, 0.4519], ["Si", 0.3333, 0.5, 0.4519], ["Si", 0.5, 0.8333, 0.4519], ["Si", 0.5, 0.3333, 0.4519], ["Si", 0.6667, 0.6667, 0.4519], ["Si", 0.8333, 0.0, 0.4519], ["Si", 0.6667, 0.1667, 0.4519], ["Si", 0.8333, 0.5, 0.4519], ["Si", 0.0, 0.8333, 0.4519], ["Si", 0.0, 0.3333, 0.4519], ["C", 1.0, 0.5, 0.4377], ["C", 0.1667, 0.8333, 0.4377], ["C", 0.0, 0.0, 0.4377], ["C", 0.1667, 0.3333, 0.4377], ["C", 0.3333, 0.6667, 0.4377], ["C", 0.3333, 0.1667, 0.4377], ["C", 0.5, 0.5, 0.4377], ["C", 0.6667, 0.8333, 0.4377], ["C", 0.5, 1.0, 0.4377], ["C", 0.6667, 0.3333, 0.4377], ["C", 0.8333, 0.6667, 0.4377], ["C", 0.8333, 0.1667, 0.4377], ["Si", 1.0, 0.5, 0.3946], ["Si", 0.1667, 0.8333, 0.3946], ["Si", 0.0, 0.0, 0.3946], ["Si", 0.1667, 0.3333, 0.3946], ["Si", 0.3333, 0.6667, 0.3946], ["Si", 0.3333, 0.1667, 0.3946], ["Si", 0.5, 0.5, 0.3946], ["Si", 0.6667, 0.8333, 0.3946], ["Si", 0.5, 1.0, 0.3946], ["Si", 0.6667, 0.3333, 0.3946], ["Si", 0.8333, 0.6667, 0.3946], ["Si", 0.8333, 0.1667, 0.3946], ["C", 0.1667, 0.6667, 0.3802], ["C", 0.3333, 0.0, 0.3802], ["C", 0.1667, 0.1667, 0.3802], ["C", 0.3333, 0.5, 0.3802], ["C", 0.5, 0.8333, 0.3802], ["C", 0.5, 0.3333, 0.3802], ["C", 0.6667, 0.6667, 0.3802], ["C", 0.8333, 0.0, 0.3802], ["C", 0.6667, 0.1667, 0.3802], ["C", 0.8333, 0.5, 0.3802], ["C", 0.0, 0.8333, 0.3802], ["C", 0.0, 0.3333, 0.3802], ["H", 0.1667, 0.6667, 0.3559], ["H", 0.3333, 0.0, 0.3559], ["H", 0.1667, 0.1667, 0.3559], ["H", 0.3333, 0.5, 0.3559], ["H", 0.5, 0.8333, 0.3559], ["H", 0.5, 0.3333, 0.3559], ["H", 0.6667, 0.6667, 0.3559], ["H", 0.8333, 0.0, 0.3559], ["H", 0.6667, 0.1667, 0.3559], ["H", 0.8333, 0.5, 0.3559], ["H", 0.0, 0.8333, 0.3559], ["H", 0.0, 0.3333, 0.3559], ["Si", 0.0006, 0.5052, 0.9984], ["Si", 0.1637, 0.8356, 0.0], ["Si", 0.0008, 0.0005, 0.9998], ["Si", 0.1689, 0.3375, 0.9985], ["Si", 0.333, 0.672, 0.9976], ["Si", 0.3327, 0.1686, 0.008], ["Si", 0.4971, 0.5027, 0.9985], ["Si", 0.666, 0.8368, 0.9984], ["Si", 0.5035, 0.0053, 0.9979], ["Si", 0.6661, 0.3343, 0.0005], ["Si", 0.8327, 0.6703, 0.9993], ["Si", 0.8355, 0.1735, 0.9985], ["C", 0.1671, 0.6701, 0.0135], ["C", 0.3345, 0.0019, 0.0138], ["C", 0.166, 0.1693, 0.0144], ["C", 0.3327, 0.5042, 0.0132], ["C", 0.4998, 0.837, 0.0131], ["C", 0.4995, 0.337, 0.0142], ["C", 0.6648, 0.6684, 0.0132], ["C", 0.8341, 0.0038, 0.0128], ["C", 0.6677, 0.1689, 0.0141], ["C", 0.8329, 0.5029, 0.0138], ["C", 0.9991, 0.8351, 0.0148], ["C", 0.0025, 0.338, 0.0131], ["Si", 0.1664, 0.6665, 0.0567], ["Si", 0.3338, 0.9996, 0.0578], ["Si", 0.1658, 0.167, 0.0581], ["Si", 0.3331, 0.5016, 0.0565], ["Si", 0.5001, 0.8338, 0.0564], ["Si", 0.5004, 0.3346, 0.0581], ["Si", 0.666, 0.6672, 0.0566], ["Si", 0.8328, 0.0002, 0.0565], ["Si", 0.6675, 0.1665, 0.0569], ["Si", 0.8339, 0.5006, 0.0568], ["Si", 0.9991, 0.8328, 0.0573], ["Si", 0.0005, 0.3347, 0.0565], ["C", 0.1667, 0.5, 0.0715], ["C", 0.3333, 0.8333, 0.0715], ["C", 0.1667, 1.0, 0.0715], ["C", 0.3333, 0.3333, 0.0715], ["C", 0.5, 0.6667, 0.0715], ["C", 0.5, 0.1667, 0.0715], ["C", 0.6667, 0.5, 0.0715], ["C", 0.8333, 0.8333, 0.0715], ["C", 0.6667, 1.0, 0.0715], ["C", 0.8333, 0.3333, 0.0715], ["C", 0.0, 0.6667, 0.0715], ["C", 0.0, 0.1667, 0.0715], ["Si", 0.1667, 0.5, 0.1146], ["Si", 0.3333, 0.8333, 0.1146], ["Si", 0.1667, 1.0, 0.1146], ["Si", 0.3333, 0.3333, 0.1146], ["Si", 0.5, 0.6667, 0.1146], ["Si", 0.5, 0.1667, 0.1146], ["Si", 0.6667, 0.5, 0.1146], ["Si", 0.8333, 0.8333, 0.1146], ["Si", 0.6667, 1.0, 0.1146], ["Si", 0.8333, 0.3333, 0.1146], ["Si", 0.0, 0.6667, 0.1146], ["Si", 0.0, 0.1667, 0.1146], ["C", 0.1667, 0.6667, 0.129], ["C", 0.3333, 0.0, 0.129], ["C", 0.1667, 0.1667, 0.129], ["C", 0.3333, 0.5, 0.129], ["C", 0.5, 0.8333, 0.129], ["C", 0.5, 0.3333, 0.129], ["C", 0.6667, 0.6667, 0.129], ["C", 0.8333, 0.0, 0.129], ["C", 0.6667, 0.1667, 0.129], ["C", 0.8333, 0.5, 0.129], ["C", 0.0, 0.8333, 0.129], ["C", 0.0, 0.3333, 0.129], ["Si", 0.1667, 0.6667, 0.172], ["Si", 0.3333, 0.0, 0.172], ["Si", 0.1667, 0.1667, 0.172], ["Si", 0.3333, 0.5, 0.172], ["Si", 0.5, 0.8333, 0.172], ["Si", 0.5, 0.3333, 0.172], ["Si", 0.6667, 0.6667, 0.172], ["Si", 0.8333, 0.0, 0.172], ["Si", 0.6667, 0.1667, 0.172], ["Si", 0.8333, 0.5, 0.172], ["Si", 0.0, 0.8333, 0.172], ["Si", 0.0, 0.3333, 0.172], ["C", 1.0, 0.5, 0.1862], ["C", 0.1667, 0.8333, 0.1862], ["C", 0.0, 0.0, 0.1862], ["C", 0.1667, 0.3333, 0.1862], ["C", 0.3333, 0.6667, 0.1862], ["C", 0.3333, 0.1667, 0.1862], ["C", 0.5, 0.5, 0.1862], ["C", 0.6667, 0.8333, 0.1862], ["C", 0.5, 1.0, 0.1862], ["C", 0.6667, 0.3333, 0.1862], ["C", 0.8333, 0.6667, 0.1862], ["C", 0.8333, 0.1667, 0.1862], ["Si", 1.0, 0.5, 0.2293], ["Si", 0.1667, 0.8333, 0.2293], ["Si", 0.0, 0.0, 0.2293], ["Si", 0.1667, 0.3333, 0.2293], ["Si", 0.3333, 0.6667, 0.2293], ["Si", 0.3333, 0.1667, 0.2293], ["Si", 0.5, 0.5, 0.2293], ["Si", 0.6667, 0.8333, 0.2293], ["Si", 0.5, 1.0, 0.2293], ["Si", 0.6667, 0.3333, 0.2293], ["Si", 0.8333, 0.6667, 0.2293], ["Si", 0.8333, 0.1667, 0.2293], ["C", 0.1667, 0.6667, 0.2436], ["C", 0.3333, 0.0, 0.2436], ["C", 0.1667, 0.1667, 0.2436], ["C", 0.3333, 0.5, 0.2436], ["C", 0.5, 0.8333, 0.2436], ["C", 0.5, 0.3333, 0.2436], ["C", 0.6667, 0.6667, 0.2436], ["C", 0.8333, 0.0, 0.2436], ["C", 0.6667, 0.1667, 0.2436], ["C", 0.8333, 0.5, 0.2436], ["C", 0.0, 0.8333, 0.2436], ["C", 0.0, 0.3333, 0.2436], ["H", 0.1667, 0.6667, 0.268], ["H", 0.3333, 0.0, 0.268], ["H", 0.1667, 0.1667, 0.268], ["H", 0.3333, 0.5, 0.268], ["H", 0.5, 0.8333, 0.268], ["H", 0.5, 0.3333, 0.268], ["H", 0.6667, 0.6667, 0.268], ["H", 0.8333, 0.0, 0.268], ["H", 0.6667, 0.1667, 0.268], ["H", 0.8333, 0.5, 0.268], ["H", 0.0, 0.8333, 0.268], ["H", 0.0, 0.3333, 0.268], ["O", 0.1355, 0.3689, 0.7225], ["Zr", 0.4377, 0.7269, 0.8715], ["O", 0.8325, 0.1746, 0.6596], ["Zr", 0.648, 0.1092, 0.6986], ["O", 0.0326, 0.5826, 0.7211], ["Zr", 0.1781, 0.9965, 0.6959], ["O", 0.8031, 0.6618, 0.8418], ["O", 0.109, 0.133, 0.7123], ["O", 0.9426, 0.3752, 0.8992], ["O", 0.6795, 0.4156, 0.7883], ["O", 0.0332, 0.5594, 0.784], ["O", 0.3715, 0.286, 0.7886], ["Zr", 0.8674, 0.5327, 0.8147], ["O", 0.8097, 0.0219, 0.7077], ["O", 0.3085, 0.1395, 0.6633], ["O", 0.7096, 0.3954, 0.8455], ["Zr", 0.216, 0.1617, 0.8758], ["Zr", 0.7978, 0.8309, 0.6933], ["O", 0.6011, 0.8886, 0.8948], ["O", 0.6386, 0.7108, 0.7217], ["O", 0.3323, 0.6795, 0.9599], ["O", 0.6162, 0.7425, 0.8483], ["O", 0.6719, 0.187, 0.9119], ["O", 0.1676, 0.3791, 0.7816], ["O", 0.2666, 0.0797, 0.7411], ["Zr", 0.1145, 0.4263, 0.8704], ["O", 0.0281, 0.729, 0.9105], ["O", 0.5279, 0.1092, 0.788], ["Zn", 0.6795, 0.0135, 0.9346], ["O", 0.4761, 0.568, 0.8993], ["O", 0.4897, 0.4995, 0.6616], ["O", 0.8734, 0.2338, 0.7784], ["O", 0.8583, 0.2996, 0.7129], ["O", 0.2366, 0.6163, 0.8949], ["Zr", 0.386, 0.9888, 0.754], ["Zn", 0.6815, 0.0725, 0.7733], ["O", 0.5693, 0.1303, 0.8489], ["O", 0.1734, 0.3241, 0.9615], ["O", 0.1656, 0.8277, 0.6618], ["Zr", 0.3505, 0.444, 0.8109], ["O", 0.5628, 0.9584, 0.7352], ["Zn", 0.003, 0.7713, 0.8679], ["Zr", 0.9334, 0.8407, 0.9306], ["O", 0.2167, 0.8952, 0.7892], ["O", 0.1628, 0.3031, 0.8998], ["O", 0.0173, 0.523, 0.6619], ["O", 0.6635, 0.8391, 0.9609], ["Zr", 0.2057, 0.6947, 0.6919], ["O", 0.8245, 0.6512, 0.6632], ["Zr", 0.2176, 0.2387, 0.7513], ["Zr", 0.9712, 0.1781, 0.8132], ["Zr", 0.8359, 0.4817, 0.6891], ["O", 0.548, 0.1839, 0.7255], ["O", 0.9782, 0.8339, 0.7134], ["Zr", 0.8147, 0.3937, 0.9328], ["O", 0.9965, 0.5134, 0.961], ["O", 0.69, 0.8951, 0.7808], ["O", 0.6714, 0.8252, 0.6597], ["Zn", 0.0587, 0.9258, 0.7909], ["O", 0.5039, 0.0113, 0.9609], ["O", 0.3753, 0.8318, 0.8422], ["O", 0.7538, 0.5157, 0.7255], ["O", 0.6562, 0.3314, 0.9639], ["Zn", 0.5258, 0.6712, 0.9384], ["O", 0.4066, 0.3939, 0.7283], ["O", 0.1522, 0.2713, 0.8411], ["O", 0.8395, 0.6849, 0.9622], ["O", 0.8395, 0.1886, 0.961], ["O", 0.7238, 0.4644, 0.9035], ["Zr", 0.3522, 0.4819, 0.6932], ["O", 0.3213, 0.6449, 0.6607], ["Zr", 0.5172, 0.7515, 0.7502], ["O", 0.3167, 0.1131, 0.8443], ["O", 0.4882, 0.4962, 0.9614], ["Zn", 0.4671, 0.1155, 0.9269], ["Zn", 0.3829, 0.9907, 0.864], ["O", 0.3477, 0.6446, 0.7175], ["Zr", 0.5204, 0.2536, 0.8181], ["O", 0.0595, 0.6852, 0.8377], ["Zn", 0.3384, 0.3706, 0.9308], ["Zr", 0.7593, 0.2537, 0.8677], ["Zr", 0.9849, 0.2024, 0.6919], ["Zn", 0.5753, 0.3775, 0.746], ["O", 0.3537, 0.2052, 0.9122], ["O", 0.8388, 0.1229, 0.8552], ["O", 0.8837, 0.7267, 0.7852], ["Zr", 0.2116, 0.7426, 0.9288], ["O", 0.0412, 0.9646, 0.8822], ["O", 0.8736, 0.0165, 0.9159], ["O", 0.9518, 0.3806, 0.8372], ["O", 0.9915, 0.9983, 0.6627], ["O", 0.682, 0.3251, 0.663], ["O", 0.774, 0.7452, 0.8989], ["Zn", 0.0089, 0.1959, 0.9359], ["Zr", 0.2275, 0.7289, 0.8083], ["O", 0.3435, 0.9168, 0.9054], ["O", 0.5154, 0.6156, 0.7878], ["Zr", 0.7263, 0.7623, 0.8068], ["O", 0.887, 0.9511, 0.8275], ["O", 0.283, 0.5612, 0.838], ["Zr", 0.6419, 0.5468, 0.8745], ["O", 0.0554, 0.0963, 0.7822], ["O", 0.2788, 0.8798, 0.714], ["O", 0.3597, 0.777, 0.7723], ["O", 0.1661, 0.8431, 0.9632], ["Zn", 0.918, 0.6843, 0.744], ["O", 0.1715, 0.3382, 0.6624], ["Zr", 0.0125, 0.4114, 0.7517], ["O", 0.4727, 0.4164, 0.8437], ["O", 0.0149, 0.004, 0.9629], ["O", 0.5164, 0.0071, 0.6629], ["Zr", 0.7979, 0.9274, 0.8738]]}, "definitions": "The barrier for holes is the channel's valence edge less the insulator's, and that for electrons is the insulator's conduction edge less the channel's. By our own rule, the glass's valence edge passes over one filled level for every 20 anions, which in oxides usually puts it 0.2 to 0.7 eV under the highest, and with nitrogen can put it further. Its conduction edge passes over up to as many empty levels that are spread over fewer than ten atoms.", "run_times": ["r²SCAN and HSE06 on the channel's crystal (8 atoms): 8 s on 16 vCPUs (Intel Xeon).", "melt, quench and vibrations of the glass with PET-MAD, 6 runs (108 atoms): 2,171 to 2,923 s each on 4 vCPUs (AMD EPYC).", "r²SCAN relaxation of the glass in the DFT code, 6 runs (108 atoms): 255 to 839 s each on 16 vCPUs (Intel Xeon).", "levels of the glass in the DFT code, once with HSE06 and twice with dielectric-dependent PBE0, 6 runs (108 atoms): 360 to 700 s each on 16 vCPUs (Intel Xeon).", "melt and quench of the insulator on the channel with PET-MAD, 10 runs (280 atoms): 532 to 2,054 s each on 16 vCPUs (AMD EPYC, Intel Xeon).", "r²SCAN relaxation of the stack in the DFT code, 10 runs (376 atoms): 250 to 514 s each on 16 vCPUs (Intel Xeon)."]}